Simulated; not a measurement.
{"formula": "BaCuSn2Se4", "space_group": "Cmcm", "property": "optical response and colour of a metal", "method": {"name": "r²SCAN+rVV10", "program": "dft", "known_error": "In our tests on 21 metals, its reflectance near 633 nm missed the measured one by 4 percentage points in the median, but by 19 to 28 in copper, TiN and AuAl₂, and in an earlier test by 38 in VN."}, "notes": ["The spectrum is that of independent particles, without local fields or spin–orbit coupling. The free electrons' damping isn't calculated, but taken as 0.1 eV. The transitions between bands are smeared by 0.1 eV, and their lifetimes, which would smooth peaks and dips, are left out.", "A reflectance is a flat surface's at normal incidence, and the colour is that of its mirror reflection in daylight. They and ε are means over polarisations. The film is free-standing and has that mean ε, and the sunlight is AM1.5G. The sphere is far smaller than the wavelength, and a value for a range is a mean over photon energy.", "The lowest plasmon is taken as the first energy at which ε₁ rises through zero with an ε₂ under 2, or under 5 if that zero is sharp. The strongest peak of energy loss can lie far higher. Over 8 eV ε₁ often grazes zero, so the plasmon can be many eV wide, and another zero could have counted. Its energy hasn't been tested against measurement."], "structure": {"cell": {"a": 4.233, "b": 13.649, "c": 14.489}, "sites": [["Ba", "4c", 0, 0.1071, 0.25], ["Cu", "4c", 0, 0.8396, 0.25], ["Sn", "8f", 0, 0.3672, 0.056], ["Se", "4a", 0, 0, 0], ["Se", "4c", 0, 0.4247, 0.25], ["Se", "8f", 0, 0.2711, 0.6168]], "relaxed_in": "r²SCAN+rVV10", "starting_structure": "a calculated one from the Alexandria database"}, "values": {"unscreened_plasma_energy_of_free_electrons_eV": 2.27, "least_unscreened_plasma_energy_over_polarisations_eV": 1.91, "polarisation_of_plasmon_and_onset": "along c", "lowest_plasmon_eV": 13.59, "interband_onset_eV": null, "reflectance_percent": {"450 nm": 44, "550 nm": 38, "633 nm": 32, "650 nm": 31}, "permittivity_at_633_nm": {"ε1": 12, "ε2": 3.7}, "interband_ε2": {"0.5 eV": 9.7, "0.75 eV": 7.5, "1 eV": 5.8, "1.25 eV": 4.5, "1.5 eV": 4.4, "2 eV": 3.7, "3 eV": 19, "5 eV": 9.7}, "colour_CIELAB": {"L*": 68, "a*": -3, "b*": -8, "C*": 8}, "sunlight_absorbed_by_an_opaque_piece_percent": 65, "daylight_through_a_10_nm_film_percent": 42, "width_of_hyperbolic_range_eV": 0.0, "absorption_of_a_small_sphere_in_water_um2_per_um3": {"400 to 700 nm": 6.3, "700 to 1350 nm": 4.5}, "mean_interband_ε2_from_800_to_2500_nm": 6.3}, "ground_state": {"method": "r²SCAN+rVV10", "program": "dft", "energy_above_hull_meV_per_atom": 49, "magnetic_order": "none"}, "notes_on_the_results": {"notes": ["The free electrons' plasma energy is 2.27 eV (1.9 along a, 2.0 along b and 2.8 along c). The plasmon is given for light polarised along c, where the crystal conducts best. That polarisation's ε₁ first rises through zero at 0.85 eV, but with an ε₂ of 7.8 that is too damped to count as a plasmon. The lowest zero that is sharp, or has little loss, is the plasmon at 13.59 eV.", "Up to 8 eV, the mean ε₂ of the transitions between bands has a local peak of 18 at 3.0 eV. For light polarised along c, the ε₂ of the transitions between bands is already over 1 at 0.3 eV, the lowest energy that is looked at, so no onset is given. A clear window, in which it stays under 1 just above the plasmon, is looked for only where the plasmon lies under 5 eV.", "At 633 nm, depending on the polarisation, it reflects 35% along a, 32% along b and 29% along c, a contrast of 6 points.", "Between 0.5 and 5 eV, a small sphere of it in water absorbs with its most prominent peak at 0.83 eV, where its cross-section for each volume is 6.6 μm² per μm³ and ε is −0.65 + 8.3i for the polarisation that absorbs most. By 5 eV that cross-section has risen further, to 52. The sphere's plasmon needs ε₁ near −3.5 and a small ε₂.", "From 3.95 eV to 4.97 eV, ε₁ is negative for one polarisation and positive for another, and that is the widest of several such stretches. But to count as hyperbolic it has to be larger in size than ε₂ in both, and no such range is 0.05 eV wide. Within that stretch it comes nearest at 4.44 eV, where ε is −1.7 + 9.4i along a, 0.81 + 11i along b and 1.9 + 7.6i along c."]}, "run_times": {"this_property": ["r²SCAN+rVV10 single point with independent-particle optics (16 atoms, 180 k-points, 247 bands, k·p interpolation between the k-points): 2.3 min on 16 vCPUs (Intel Xeon)."]}}